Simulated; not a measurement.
{"formula": "Pd2SnBi", "space_group": "Pbcm", "property": "orbital make-up of the electronic states", "method": {"name": "r²SCAN, with Löwdin's projections of the states", "program": "our DFT code", "known_error": "In our tests on 61 crystals, our DFT code and VASP agreed within 0.05 eV on a centre and 1 point on a share nine times in ten, but another choice of orbitals often changes a share by 10 to 60% of itself, and typically moves a centre by 0.1 eV, or by 0.3 for an early metal's d and 0.7 for a metal's p."}, "notes": ["Our DFT code projects the states on free atoms' orbitals, made orthogonal by Löwdin's method, and our own script averages over energy, so counts and shares are approximate.", "A shell's centre is the mean energy of the middle 80% of its filled states, over all its element's atoms, and its marks are the means around their 10% and 90% points. Its count includes its share of the bonds, so a formally empty shell has one too.", "Energies are from the Fermi level, and states are counted down to −12 eV, or −17 for Sn 5s, Sn 5p, Bi 6s and Bi 6p. A shell may have gaps between its marks, so its centre is a mean and needn't be a level. Weight in a distant band can pull a mark far out, and the centre too.", "Densities of states are of both spins, and are converged to about 5%, except beside narrow peaks and in dips. Those at the Fermi level are averaged over about 0.1 eV, so beside a steep edge they take in its tail.", "The rest of the states lies in shells that aren't named, such as most elements' outer s, or in no orbital, as between the atoms. Most metals' empty p shells aren't projected on, so their neighbours' counts and shares take in part of that weight.", "These states are calculated without spin–orbit coupling, which would split Bi 6p and Sn 5p."], "structure": {"cell": {"a": 8.344, "b": 7.215, "c": 5.674}, "sites": [["Pd", "4c", 0.1105, 0.25, 0], ["Pd", "4c", 0.6392, 0.25, 0], ["Sn", "4d", 0.1243, 0.5786, 0.25], ["Bi", "4d", 0.3733, 0.0869, 0.25]], "relaxed_in": "r²SCAN", "starting_structure": "a calculated one from the Alexandria database"}, "values": {"filled_shells": {"Pd 4d": {"electrons_per_atom": 9.3, "centre_eV": -3.34, "lower_mark_eV": -4.8, "upper_mark_eV": -1.9}, "Sn 5s": {"electrons_per_atom": 1.5, "centre_eV": -7.52, "lower_mark_eV": -9.0, "upper_mark_eV": -2.2}, "Sn 5p": {"electrons_per_atom": 2.5, "centre_eV": -3.19, "lower_mark_eV": -5.8, "upper_mark_eV": -0.5}, "Bi 6s": {"electrons_per_atom": 1.8, "centre_eV": -11.04, "lower_mark_eV": -12.2, "upper_mark_eV": -4.5}, "Bi 6p": {"electrons_per_atom": 3.1, "centre_eV": -3.22, "lower_mark_eV": -5.5, "upper_mark_eV": -0.6}}, "states_at_the_fermi_level_per_eV_per_atom": 0.47, "mean_states_per_eV_per_atom_in_ranges_from_the_fermi_level": {"−1.5 to 0 eV": 0.48, "−0.3 to 0 eV": 0.48, "0 to 0.3 eV": 0.42, "0 to 1.5 eV": 0.39}, "shares_at_the_fermi_level_percent": {"Pd 4d": 33, "Bi 6p": 27, "Sn 5p": 26, "Sn 5s": 5, "Bi 6s": 3, "the rest": 6}, "states_at_the_fermi_level_per_eV_per_atom_of_its_element": {"Pd 4d": 0.31, "Sn 5s": 0.091, "Sn 5p": 0.48, "Bi 6s": 0.054, "Bi 6p": 0.5}}, "ground_state": {"method": "r²SCAN", "program": "our DFT code", "energy_above_hull_meV_per_atom": 18, "magnetic_order": "none"}, "notes_on_the_results": {"notes": ["Within 1.5 eV of the Fermi level the density of states, per eV and atom and averaged over about 0.1 eV, is highest (0.50) at −0.85 eV. Within 1.5 eV of the Fermi level it is lowest (0.32) at the upper end of that range."]}, "run_times": {"this_property": ["Our DFT code, r²SCAN single point with density of states (16 atoms, 150 k-points, 864-point k-mesh for the density of states): 94 s on 16 vCPUs (Intel Xeon)."]}}